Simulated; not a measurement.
{"material": "Fm-3m HoAs(100) on Pm-3m Fe₄N(100)", "family": "joints between two conductors", "design": {"substrate": "Fe4N", "film": "HoAs", "fit": 1}, "method": "One abrupt interface between two stoichiometric slabs in vacuum, at 0 K, with the film strained to the substrate. Indices are on the axes of each space group's standard setting. Each crystal was relaxed beforehand in r²SCAN+rVV10 in VASP. The learned potential PET-MAD ranked its faces and endings, and with D3 chose the arrangement, and but for magnetic metals and some other magnets set the film's thinning and inner displacements and each slab's far face, which DFT holds as they are. r²SCAN+rVV10 in our DFT code (PAW, 480 eV, dipole correction) relaxed up to 6 Å on each side of the interface, and the same atoms of each slab alone, for up to three pairs of endings. The values are those of the pair with the highest work of separation less the cost of its two cuts, which is the potential's less what the bare slabs gain in DFT.", "check_against_measurements": {"summary": "The works were compared with published values for 30 pairs. The 6 pairs of solid elements, whose values rest on estimated surface energies, were 0.27 J/m² off (root mean square), but the 24 of a metal on a carbide, nitride or boride, mostly measured as liquid drops and then raised by 28% (the median by which the solid metals' calculated surface energies exceed their liquids' measured surface tensions), were 1.3 J/m² too high on average, and their differences hardly beat predicting none (1.15 against 1.26 J/m²). The work functions of 41 faces, nearly all of elements, were 0.31 eV off, and 0.11 eV too low on average. Works between other compounds, and the distance, are unchecked. About a fifth of the library was added after this comparison: most of its magnets, ordered alloys and semimetals, every crystal of over 24 atoms, and those with Pr, Nd or a noble gas.", "properties": {"work of separation": {"bar": "missed, with an error in a change of 1.18 J/m², against a bar of 0.45 and 1.44 for predicting no change", "least_change_taken_as_resolved": "1.45 J/m²"}, "contact potential": {"bar": "missed, with an error in a change of 0.41 eV, against a bar of 0.30 and 0.82 for predicting no change", "least_change_taken_as_resolved": "0.45 eV"}}}, "known_limit": "Where our DFT code holds a lanthanide's 4f shell in the core, it uses pslibrary's PAW files with an added f projector. That projector was set by agreement with VASP, so a repeat in VASP isn't wholly independent.", "warnings": ["r²SCAN often makes a magnetic metal's moments too large, as it may Fe₄N's.", "The 4f electrons of Ho are held in the core, as for a trivalent atom, by pslibrary's PAW files with an added f projector that was set by agreement with VASP.", "Nothing tests how far the two crystals would react in time, or whether this interface could be grown. Other faces, endings or oxygen contents can give very different values."], "caution": "Some of these results are doubtful; see the notes after them.", "substrate": {"formula": "Fe4N", "space_group": "Pm-3m", "lattice_lengths_A": [3.789, 3.789, 3.789], "face": "(100)", "cells_in_the_ending": 1, "outer_planes_before_relaxing": "Fe₂, Fe₂N at 1.9 Å", "on_the_relaxed_bare_face": "each element's outermost atom lies at a depth of 0.0 Å for Fe and 2.0 Å for N", "bare_work_function_eV": 4.19}, "film": {"formula": "HoAs", "space_group": "Fm-3m", "lattice_lengths_A": [5.763, 5.763, 5.763], "face": "(100)", "cells_in_the_ending": 1, "outer_planes_before_relaxing": "HoAs, HoAs at 2.9 Å", "on_the_relaxed_bare_face": "each element's outermost atom lies at a depth of 0.0 Å for As and 0.2 Å for Ho", "note": "The lattice lengths are the unstrained crystal's, and the bare levels the strained film's.", "bare_work_function_eV": 4.05}, "fit": "4 cells of HoAs(100) on 5 of Fe₄N(100), with [01-1] along [012], in 71.8 Å² and 132 atoms; the film is strained by +4.0% and +4.0% in the plane and −1.0% along its normal", "values": {"work_of_separation_J_per_m2": 2.48, "shortest_distance_across_A": 2.37, "contact_potential_eV": -0.14}, "standard_errors": {"contact_potential_eV": 0.22}, "definitions": {"work_of_separation_J_per_m2": "The energy to part the interface into two relaxed slabs, with the film still strained.", "shortest_distance_across_A": "The shortest distance between an atom of the substrate and one of the film.", "contact_potential_eV": "The film's work function less the substrate's, on the bare faces that join.", "standard_errors": "Rough allowances for tied endings, a field in a slab, charge in r²SCAN's bands or a semimetal's gap on the k-mesh. They aren't statistical, and leave out the method's own error."}, "search": ["the learned potential PET-MAD, with D3's dispersion, relaxed 32 placings of 2 pairs of endings, and has a work of separation of 2.86 J/m² for this one", "Fe₄N ends, before relaxing and in one cell of its face, in Fe₂, Fe₂N at 1.9 Å", "HoAs ends, before relaxing and in one cell of its face, in HoAs, HoAs at 2.9 Å", "the potential has no spin, and was given Cr in place of Fe and Y in place of Ho", "in the search, magnetic Fe₄N kept its bulk's structure throughout"], "other_endings": ["in the same DFT with Fe₄N ending in Fe₂N, Fe₂ at 1.9 Å, which ranks 0.99 J/m² behind: contact potential −0.20 eV and work of separation 1.41 J/m², with a bare work function of 4.25 eV for Fe₄N and Ho–N nearest across (its joined cell's furthest atom, of Fe, moved 0.73 Å)"], "bonding": "shortest distance across 2.37 Å (As–Fe, the film's atom first); contacts within 1.17 times their covalent radii and 0.7 Å of both atoms' shortest: As–Fe 11.1 per nm² at 2.37–2.82 Å, Ho–Fe 12.5 per nm² at 2.79–3.18 Å", "magnetism": ["bulk Fe₄N is ferromagnetic, with 2.7 to 3.1 µB on Fe and 10.9 µB for each formula unit, which came lowest from 6 collinear starts in VASP's r²SCAN before it was relaxed, by 132 meV for each magnetic atom; longer and non-collinear orders weren't tried, and the real crystal's may differ", "in our DFT code's spheres, which differ from VASP's, its magnetic atoms nearest the interface have 2.5 to 3.0 µB on Fe, against 3.0 to 3.1 µB on Fe at the bare face; inside the slab they have 2.5 to 3.1 µB on Fe", "with spins started as in the bulk, the joined cell has 219.3 µB, and its parts 225.6"], "moments_of_the_structures_atoms_bohr_magnetons": [2.71, 2.71, 0.06, 3.09, 2.53, 2.51, 2.51, 0.08, 3.12, 2.52, 2.52, 2.52, 0.07, 3.11, 2.42, 2.45, 2.38, 0.06, 2.92, 2.73, 2.71, 2.71, 0.06, 3.09, 2.53, 2.51, 2.51, 0.08, 3.12, 2.52, 2.51, 2.53, 0.07, 3.12, 2.48, 2.47, 2.41, 0.06, 2.97, 2.5, 2.71, 2.71, 0.06, 3.09, 2.53, 2.51, 2.51, 0.08, 3.12, 2.51, 2.5, 2.52, 0.07, 3.11, 2.56, 2.47, 2.48, 0.04, 3.03, 2.52, 2.71, 2.71, 0.06, 3.09, 2.53, 2.51, 2.51, 0.08, 3.12, 2.51, 2.52, 2.49, 0.07, 3.12, 2.56, 2.42, 2.54, 0.04, 2.99, 2.57, 2.71, 2.71, 0.06, 3.09, 2.53, 2.51, 2.51, 0.08, 3.12, 2.52, 2.52, 2.52, 0.07, 3.11, 2.47, 2.47, 2.46, 0.06, 2.89, 2.53, -0.0, -0.0, -0.0, 0.0, -0.01, 0.0, -0.06, 0.02, -0.0, -0.0, -0.0, 0.0, -0.0, 0.0, -0.05, 0.0, -0.0, 0.0, -0.0, -0.0, -0.01, 0.01, -0.07, 0.01, -0.0, 0.0, -0.0, 0.0, -0.0, 0.01, -0.06, 0.01], "structure": {"cell_A": [[3.789, 7.579, 0.0], [-7.579, 3.789, 0.0], [0.0, 0.0, 38.4]], "symbols": "Fe Fe N Fe Fe Fe Fe N Fe Fe Fe Fe N Fe Fe Fe Fe N Fe Fe Fe Fe N Fe Fe Fe Fe N Fe Fe Fe Fe N Fe Fe Fe Fe N Fe Fe Fe Fe N Fe Fe Fe Fe N Fe Fe Fe Fe N Fe Fe Fe Fe N Fe Fe Fe Fe N Fe Fe Fe Fe N Fe Fe Fe Fe N Fe Fe Fe Fe N Fe Fe Fe Fe N Fe Fe Fe Fe N Fe Fe Fe Fe N Fe Fe Fe Fe N Fe Fe Ho As Ho As Ho As Ho As Ho As Ho As Ho As Ho As Ho As Ho As Ho As Ho As Ho As Ho As Ho As Ho As", "substrate_atoms": 100, "positions_from_the_learned_potential_A": [[-3.79, 5.68, 7.01], [-1.89, 3.79, 7.01], [-1.89, 5.68, 7.01], [-3.79, 3.79, 8.9], [-1.89, 5.68, 8.9], [-3.79, 5.68, 10.8], [-1.89, 3.79, 10.8], [-1.89, 5.68, 10.8], [-3.79, 3.79, 12.69], [-1.89, 5.68, 12.69], [-3.79, 5.68, 14.58], [-1.89, 3.79, 14.58], [-1.89, 5.68, 14.58], [-3.79, 3.79, 16.48], [-1.89, 5.68, 16.48], [-3.79, 5.68, 18.37], [-1.89, 3.79, 18.37], [-1.89, 5.68, 18.37], [-3.79, 3.79, 20.27], [-1.89, 5.68, 20.27], [-3.79, 9.47, 7.01], [-1.89, 7.58, 7.01], [-1.89, 9.47, 7.01], [-3.79, 7.58, 8.9], [-1.89, 9.47, 8.9], [-3.79, 9.47, 10.8], [-1.89, 7.58, 10.8], [-1.89, 9.47, 10.8], [-3.79, 7.58, 12.69], [-1.89, 9.47, 12.69], [-3.79, 9.47, 14.58], [-1.89, 7.58, 14.58], [-1.89, 9.47, 14.58], [-3.79, 7.58, 16.48], [-1.89, 9.47, 16.48], [-3.79, 9.47, 18.37], [-1.89, 7.58, 18.37], [-1.89, 9.47, 18.37], [-3.79, 7.58, 20.27], [-1.89, 9.47, 20.27], [0.0, 1.89, 7.01], [-5.68, 3.79, 7.01], [-5.68, 5.68, 7.01], [0.0, 0.0, 8.9], [-5.68, 5.68, 8.9], [0.0, 1.89, 10.8], [-5.68, 3.79, 10.8], [-5.68, 5.68, 10.8], [0.0, 0.0, 12.69], [-5.68, 5.68, 12.69], [0.0, 1.89, 14.58], [-5.68, 3.79, 14.58], [-5.68, 5.68, 14.58], [0.0, 0.0, 16.48], [-5.68, 5.68, 16.48], [0.0, 1.89, 18.37], [-5.68, 3.79, 18.37], [-5.68, 5.68, 18.37], [0.0, 0.0, 20.27], [-5.68, 5.68, 20.27], [0.0, 5.68, 7.01], [1.89, 3.79, 7.01], [1.89, 5.68, 7.01], [0.0, 3.79, 8.9], [1.89, 5.68, 8.9], [0.0, 5.68, 10.8], [1.89, 3.79, 10.8], [1.89, 5.68, 10.8], [0.0, 3.79, 12.69], [1.89, 5.68, 12.69], [0.0, 5.68, 14.58], [1.89, 3.79, 14.58], [1.89, 5.68, 14.58], [0.0, 3.79, 16.48], [1.89, 5.68, 16.48], [0.0, 5.68, 18.37], [1.89, 3.79, 18.37], [1.89, 5.68, 18.37], [0.0, 3.79, 20.27], [1.89, 5.68, 20.27], [0.0, 9.47, 7.01], [1.89, 7.58, 7.01], [-1.89, 1.89, 7.01], [0.0, 7.58, 8.9], [-1.89, 1.89, 8.9], [0.0, 9.47, 10.8], [1.89, 7.58, 10.8], [-1.89, 1.89, 10.8], [0.0, 7.58, 12.69], [-1.89, 1.89, 12.69], [0.0, 9.47, 14.58], [1.89, 7.58, 14.58], [-1.89, 1.89, 14.58], [0.0, 7.58, 16.48], [-1.89, 1.89, 16.48], [0.0, 9.47, 18.37], [1.89, 7.58, 18.37], [-1.89, 1.89, 18.37], [0.0, 7.58, 20.27], [-1.89, 1.89, 20.27], [-1.64, 9.54, 31.25], [-4.48, 8.59, 31.39], [-4.48, 8.59, 28.49], [-1.64, 9.54, 28.46], [-1.62, 9.54, 25.55], [-4.48, 8.6, 25.62], [-4.41, 8.65, 22.8], [-1.55, 9.54, 22.69], [-3.54, 5.75, 31.25], [-6.38, 4.8, 31.39], [-6.38, 4.8, 28.49], [-3.54, 5.75, 28.46], [-3.56, 5.76, 25.64], [-6.39, 4.8, 25.63], [-6.47, 4.72, 22.81], [-3.7, 5.76, 22.02], [2.14, 7.64, 31.25], [-0.69, 6.7, 31.39], [-0.69, 6.7, 28.49], [2.15, 7.64, 28.46], [2.12, 7.65, 25.64], [-0.71, 6.7, 25.63], [-0.74, 6.62, 22.81], [2.01, 7.62, 22.03], [0.25, 3.85, 31.25], [-2.59, 2.91, 31.39], [-2.59, 2.91, 28.49], [0.25, 3.85, 28.46], [0.27, 3.86, 25.56], [-2.58, 2.92, 25.62], [-2.51, 3.02, 22.8], [0.34, 3.85, 22.7]], "relaxed_positions_A": [[-3.79, 5.68, 7.01], [-1.89, 3.79, 7.01], [-1.89, 5.68, 7.01], [-3.79, 3.79, 8.9], [-1.89, 5.68, 8.9], [-3.79, 5.68, 10.8], [-1.89, 3.79, 10.8], [-1.89, 5.68, 10.8], [-3.79, 3.79, 12.69], [-1.89, 5.68, 12.69], [-3.79, 5.68, 14.58], [-1.89, 3.79, 14.58], [-1.89, 5.68, 14.58], [-3.78, 3.76, 16.41], [-1.88, 5.66, 16.44], [-3.74, 5.63, 18.17], [-1.78, 3.72, 18.26], [-1.89, 5.66, 18.32], [-3.55, 3.65, 19.84], [-1.92, 5.67, 20.28], [-3.79, 9.47, 7.01], [-1.89, 7.58, 7.01], [-1.89, 9.47, 7.01], [-3.79, 7.58, 8.9], [-1.89, 9.47, 8.9], [-3.79, 9.47, 10.8], [-1.89, 7.58, 10.8], [-1.89, 9.47, 10.8], [-3.79, 7.58, 12.69], [-1.89, 9.47, 12.69], [-3.79, 9.47, 14.58], [-1.89, 7.58, 14.58], [-1.89, 9.47, 14.58], [-3.87, 7.59, 16.49], [-1.99, 9.5, 16.46], [-3.83, 9.55, 18.57], [-2.01, 7.6, 18.23], [-1.92, 9.49, 18.36], [-3.45, 7.68, 20.15], [-1.68, 9.67, 20.26], [0.0, 1.89, 7.01], [-5.68, 3.79, 7.01], [-5.68, 5.68, 7.01], [0.0, 0.0, 8.9], [-5.68, 5.68, 8.9], [0.0, 1.89, 10.8], [-5.68, 3.79, 10.8], [-5.68, 5.68, 10.8], [0.0, 0.0, 12.69], [-5.68, 5.68, 12.69], [0.0, 1.89, 14.58], [-5.68, 3.79, 14.58], [-5.68, 5.68, 14.58], [0.01, -0.01, 16.49], [-5.73, 5.67, 16.52], [0.05, 1.79, 18.58], [-5.67, 3.8, 18.36], [-5.64, 5.68, 18.46], [0.01, -0.02, 20.37], [-4.92, 5.64, 20.25], [0.0, 5.68, 7.01], [1.89, 3.79, 7.01], [1.89, 5.68, 7.01], [0.0, 3.79, 8.9], [1.89, 5.68, 8.9], [0.0, 5.68, 10.8], [1.89, 3.79, 10.8], [1.89, 5.68, 10.8], [0.0, 3.79, 12.69], [1.89, 5.68, 12.69], [0.0, 5.68, 14.58], [1.89, 3.79, 14.58], [1.89, 5.68, 14.58], [0.08, 3.75, 16.49], [1.94, 5.67, 16.52], [-0.04, 5.67, 18.2], [1.92, 3.77, 18.55], [1.87, 5.65, 18.46], [-0.31, 3.67, 20.16], [1.2, 5.69, 20.29], [0.0, 9.47, 7.01], [1.89, 7.58, 7.01], [-1.89, 1.89, 7.01], [0.0, 7.58, 8.9], [-1.89, 1.89, 8.9], [0.0, 9.47, 10.8], [1.89, 7.58, 10.8], [-1.89, 1.89, 10.8], [0.0, 7.58, 12.69], [-1.89, 1.89, 12.69], [0.0, 9.47, 14.58], [1.89, 7.58, 14.58], [-1.89, 1.89, 14.58], [-0.01, 7.57, 16.42], [-1.79, 1.84, 16.46], [0.01, 9.45, 18.12], [1.89, 7.52, 18.35], [-1.86, 1.82, 18.35], [-0.25, 7.64, 19.81], [-2.08, 1.59, 20.25], [-1.77, 10.35, 30.97], [-4.6, 9.4, 31.11], [-4.6, 9.4, 28.2], [-1.76, 10.35, 28.17], [-1.76, 10.35, 25.35], [-4.61, 9.39, 25.37], [-4.51, 9.33, 22.6], [-1.83, 10.43, 22.5], [-3.66, 6.56, 30.97], [-6.5, 5.61, 31.11], [-6.5, 5.61, 28.2], [-3.66, 6.56, 28.17], [-3.66, 6.55, 25.34], [-6.5, 5.62, 25.37], [-6.61, 5.69, 22.61], [-3.66, 6.46, 22.31], [2.02, 8.45, 30.97], [-0.81, 7.5, 31.11], [-0.81, 7.5, 28.2], [2.03, 8.45, 28.17], [2.03, 8.44, 25.35], [-0.83, 7.51, 25.34], [-0.78, 7.58, 22.55], [2.09, 8.37, 22.47], [0.13, 4.66, 30.97], [-2.71, 3.71, 31.11], [-2.71, 3.71, 28.2], [0.13, 4.66, 28.17], [0.13, 4.68, 25.34], [-2.7, 3.72, 25.35], [-2.75, 3.65, 22.56], [0.13, 4.75, 22.37]], "largest_force_eV_per_A": 0.069}, "notes_on_the_results": {"warnings": ["HoAs has few states at its Fermi level, which its faces, strain or doping can therefore move, and it's calculated without spin–orbit coupling. On this k-mesh its slab shows a gap of 0.44 eV, within which that level is unsure, and the standard errors allow half of it."]}, "run_times": ["structure search with the learned potential PET-MAD and D3 (132 atoms): 167 s on 16 vCPUs (AMD EPYC).", "r²SCAN+rVV10 relaxation of a slab in our DFT code, 7 runs (32 to 132 atoms): 41 to 3,613 s each on 16 vCPUs (AMD EPYC, Intel Xeon).", "r²SCAN+rVV10 single point of a slab in our DFT code, 2 runs (132 atoms): 615 to 767 s each on 60 vCPUs (Intel Xeon).", "r²SCAN+rVV10 single point of a slab in our DFT code, 3 runs (32 to 100 atoms): 49 to 332 s each on 16 vCPUs (AMD EPYC, Intel Xeon)."]}